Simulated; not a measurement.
{"series": "the O 1s line of O that is bonded to two Al and two Hf at an interface, from that of the orthorhombic HfO₂ there, by the stack", "what_changes": "the stack, and the atom's own place and strain", "about": "These values are gathered from the members' own records, and the series may have further members that aren't given here. A pair of members is compared in the methods that have both. The methods disagree on it if two put it in opposite orders, each by more than any stated margin, and it's otherwise too close to tell if one is within that margin. Signs are counted likewise. A percentage is null where the mean size is within the margin. Agreement between methods doesn't show that they're right.", "quantities": [{"quantity": "its shift, in eV", "methods_and_checks": ["XPS binding energies by ΔSCF in VASP 6.6.1, with plane waves to 420 eV and PAW potentials, in the screened hybrid HSE06, the meta-GGA r²SCAN and the GGA PBEsol, each self-consistent. A binding energy is the total energy with one core electron taken from one atom, less the ground state's, with the atoms held. The valence electrons relax about the hole. The hole is spherical and has no spin, and the other core electrons are frozen, so there are no multiplets, spin–orbit splittings, satellites or widths. The structures were relaxed beforehand in our DFT code's HSE06. The runs have the one k-point (¼, ¼, ¼). The electron leaves the cell, and the hole's periodic images are removed by this study's own solution of Komsa and Pasquarello's model, with the layers' calculated optical permittivities. That leaves a lone hole at its nearest interface, with the thick layer on each side going on for ever, and with any layer of under 8.5 Å between them as it is. No layer has free carriers. Each binding energy is calculated as a difference from the same line in a gas, and put on an absolute scale by the measured O 1s at 539.9 eV in H₂O (as given in Huang, J. Chem. Theory Comput., 20, 7990, 2024). A shift uses no measured value. The valence edge of orthorhombic HfO₂ is its bulk's, at the layer's middle in the clean stack, in each functional's own bands, and a crystal's includes spin–orbit coupling. Its distance from this cell's last filled level is our DFT code's, with r²SCAN's for PBEsol. A measurement from the Fermi level is higher by that level's height over the edge. Against measurements, this study's HSE06 values (r²SCAN's at metals) were off on average by 0.32 eV (28.4%) in 55 shifts of atoms at interfaces or defects (with the right sign in 50 of the 51 of 0.3 eV or more), 0.33 eV (12.1%) in 16 shifts between layers (with the right sign in 16 of the 16 of 0.3 eV or more) and 0.42 eV (42% of a typical shift of 1 eV) in 38 lines counted from another element's or from a metal's Fermi level. Our marks are 25% with nine right signs in ten for each of the first two groups, and 0.5 eV for the third. By those, the first misses. Without GeO₂'s values, whose miss led us to change Ge's PAW file, the first group was 0.29 eV (26.6%) off, and the first misses. 49 more measured values have no calculated one. A measured peak's assignment to a bonding is itself often inferred, and some were measured on another shell, as Ga's and Ge's 3d. Of the shifts in the first two groups, O's 12 were 0.50 eV (32.1%) off. As a test of the frozen core, HSE06's shifts between gas molecules were set against all-electron ΔSCF in PySCF: O 1s was, on average over 15 shifts, 0.02 eV (1%) off. Each value is one atom's, in one small model, and atoms of one bonding differ by a few tenths of an eV in a glass. The core is frozen but for the hole."], "members": [{"member": "O132 in a stack of orthorhombic HfO₂(100) on amorphous Al₂O₃, 0.1 Å into the orthorhombic HfO₂ from interface 2", "HSE06": 0.09, "r²SCAN": 0.13, "PBEsol": 0.1}, {"member": "O135 in a stack of orthorhombic HfO₂(100) on amorphous Al₂O₃, 0.4 Å into the orthorhombic HfO₂ from interface 2", "HSE06": 0.61, "r²SCAN": 0.62, "PBEsol": 0.58}, {"member": "O261 in a stack of orthorhombic HfO₂(100) on amorphous Al₂O₃, at interface 1", "HSE06": 0.89, "r²SCAN": 0.91, "PBEsol": 0.86}], "agreement": {"margin": 0.1, "all methods": {"on_each_member's_sign": {"agree": 2, "disagree": 0, "too_close_to_tell": 1}, "on_each_pair's_order": {"agree": 3, "disagree": 0}}, "r²SCAN against HSE06": {"on_each_member's_sign": {"agree": 2, "disagree": 0, "too_close_to_tell": 1}, "on_each_pair's_order": {"agree": 3, "disagree": 0}, "mean_difference": 0.0233, "mean_absolute_difference_as_percent_of_the_mean_size": 4.4, "mean_absolute_difference_in_changes_between_members_as_percent_of_their_mean_size": 3.8}, "PBEsol against HSE06": {"on_each_member's_sign": {"agree": 2, "disagree": 0, "too_close_to_tell": 1}, "on_each_pair's_order": {"agree": 3, "disagree": 0}, "mean_difference": -0.0167, "mean_absolute_difference_as_percent_of_the_mean_size": 4.4, "mean_absolute_difference_in_changes_between_members_as_percent_of_their_mean_size": 5.0}}}]}